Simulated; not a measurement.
{"formula": "K2TlDyI6", "space_group": "R3", "property": "refractive index and optical absorption", "method": {"name": "r²SCAN+rVV10 by independent particles, moved to HSE06's gap, without excitons, local fields, phonons or spin–orbit coupling", "program": "our DFT code", "known_error": "We have no test with 4f electrons held in the core, and in our tests on 54 other crystals with direct gaps over 1.2 eV, it missed the refractive index measured below the gap by 3% on average."}, "notes": ["The 4f electrons of Dy are held in the core, so every transition from or to them is missing, and the real crystal can absorb light below these onsets.", "The onsets share the error of HSE06's gap. In our tests on ten halides of Tl or Pb, HSE06 without spin–orbit coupling missed the measured gap by 0.3 eV on average, either way.", "In our tests on five halides of Tl or Pb, HSE06's gap with the coupling was 0.4 to 1.0 eV narrower than the measured one.", "Coordinates of k are in the reciprocal axes of the conventional cell.", "The remaining notes are on the crystal's structure and ground state.", "Dy is calculated as trivalent, with its 4f electrons held in the core, so their moment and levels are left out. Its PAW file is pslibrary's, regenerated with an added f projector that was set by agreement with VASP.", "The gap in r²SCAN+rVV10 is usually too narrow, but the 4f levels that are left out, above all Pr's and Tb's, can really lie inside a wide gap, and make the real one narrower still.", "With spin–orbit coupling a gap in r²SCAN+rVV10 is usually too narrow, so it needn't be nearer the real one than the gap without.", "The ground state's values with spin–orbit coupling are our DFT code's without it, plus the changes that VASP finds in r²SCAN, since our DFT code can't add it with our PAW files that hold 4f electrons in the core."], "caution": "Some of these results are doubtful; see the notes after them.", "structure": {"cell": {"a": 8.556, "c": 21.512}, "sites": [["K", "3a", 0, 0, 0], ["K", "3a", 0, 0, 0.4839], ["Tl", "3a", 0, 0, 0.2005], ["Dy", "3a", 0, 0, 0.6917], ["I", "9b", 0.0214, 0.3976, 0.4365], ["I", "9b", 0.0596, 0.6849, 0.2735]], "relaxed_in": "r²SCAN+rVV10", "starting_structure": "a calculated one from the Alexandria database"}, "values": {"refractive_index_at_long_wavelengths": 1.95, "electronic_permittivity": 3.81, "refractive_index_at_589_nm": 2.03, "refractive_index_at_589_nm_by_polarisation": {"across c": 2.04, "along c": 2.02}, "birefringence_at_long_wavelengths": 0.014, "birefringence_at_589_nm": 0.014, "abbe_number": 16, "onset_of_direct_absorption_at_1_per_μm_eV": 3.97, "onset_above_band_gap_eV": 0.12, "onset_of_direct_absorption_at_10_per_μm_eV": 4.06, "direct_absorption_at_589_nm_per_μm": 0, "efficiency_of_an_ideal_solar_cell_0.5_μm_thick_by_direct_absorption_percent": 0.0}, "ground_state": {"method": "r²SCAN+rVV10", "program": "our DFT code", "energy_above_hull_meV_per_atom": 39, "magnetic_order_without_4f_moments": "none"}, "notes_on_the_results": {"notes": ["Every transition is moved up by 0.48 eV, which makes the least direct gap 3.97 eV, as in HSE06. The band gap in HSE06 is 3.85 eV, and without phonons nothing is absorbed between the two.", "The transition across r²SCAN+rVV10's least direct gap, at the zone-boundary point k = (0.5, 0, 0.5), is allowed: its Kane energy 2|p|²/m is 1.45 eV, as a mean over polarisations (0.78 across c and 2.8 along c).", "Up to 11 eV, the mean ε₂, smoothed by 0.1 eV, has peaks of 5.5 at 4.9 eV, 4.5 at 6.8 eV and 5.2 at 8.0 eV.", "Spin–orbit coupling, which is left out, narrows the least direct gap by an estimated 0.33 eV, and may move the onsets by as much.", "The remaining notes are on the crystal's structure and ground state.", "The ground state's band edges weren't searched for again with spin–orbit coupling, so its gap with that may be too wide."]}, "run_times": {"this_property": ["Our DFT code, HSE06 single point with band energies (10 atoms, 16 k-points, bands at 4 k-points): 1.9 min on 16 vCPUs (Intel Xeon).", "Our DFT code, r²SCAN+rVV10 single point with independent-particle optics (10 atoms, 50 k-points, 152 bands, k·p interpolation between the k-points): 1.7 min on 4 vCPUs (Intel Xeon).", "Our DFT code, r²SCAN+rVV10 single point with independent-particle optics (10 atoms, 50 k-points, 1 k-point for the optics, 34 empty bands): 63 s on 4 vCPUs (Intel Xeon).", "Together these used 41 vCPU-minutes."]}}